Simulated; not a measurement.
{"formula": "NaVSi2O6", "space_group": "C2/c", "property": "lattice thermal conductivity", "of": {"temperature_K": 600}, "method": {"name": "the phonons' Boltzmann equation with three-phonon, four-phonon and isotope scattering but none by spins, and wave-like tunnelling between branches, on forces from r²SCAN+U", "program": "The DFT code, phono3py 4.13 and FourPhonon 1.3, with our own scripts for the force constants", "known_error": "In our test of r²SCAN near 300 K on 44 crystals that are bonded in three dimensions, it lay typically 13% above single crystals' measured values and 50% above polycrystals', and one in ten was off by a factor of 2. None of those was a metal or a magnet, or held hydrogen."}, "notes": ["The conductivity is a mean over directions, for the perfect lattice as it is at 0 K, whether or not that survives to this temperature.", "The force constants were fitted to the forces in 70 randomly displaced supercells, with Born charges found by perturbation theory with PBEsol+U, on the crystal as relaxed in that, with a U of 2.4 eV on V.", "The forces are those of the antiferromagnetic state that was calculated, at 0 K. Heat that the spins carry is left out, and so is their scattering of phonons. That scattering would lower the lattice's part, above all where the spins are disordered. In our test at 300 K, MnF₂, MnO and MnTe, and NiO and Fe₂O₃ with a U, came out at 0.7 to 1.4 times their measured conductivities, but Cr₂O₃ at 3.4 times.", "The strongest bonds set the cubic forces' share, which says little of a loosely held atom.", "The carriers' medians are weighted by the heat that each mode carries, and that of the free path needn't be the product of the other two. These medians follow whichever modes still carry the heat, so more scattering can raise them.", "Branches are counted from the lowest at each wavevector.", "The phonons' mesh has 350 wavevectors, and a listed mode's share of the heat is that of all its equivalent wavevectors together. The modes nearest Γ also stand for the longer waves that the mesh misses, so their shares, and those of the lowest frequencies, depend on the mesh. The four-phonon rates are sampled at random, so the lifetime and share of a mode that is scattered mostly that way can be far off.", "Tunnelling between branches is in the conductivity, and is left out of the shares of the heat and of the medians.", "An element's sites are numbered in the order in which the structure lists them.", "The heat capacity and the diffusivity too are the vibrations' alone.", "Wavevectors q are in the reciprocal axes of the conventional cell.", "The remaining notes are on the crystal's structure and ground state.", "In our tests on oxides, the gap in r²SCAN with a U missed measured ones by 0.5 eV on average, and was about as often too wide as too narrow.", "r²SCAN+U can choose the wrong magnetic order, or give one to a crystal that really has none."], "values": {"conductivity_W_per_m_K": 4.4, "conductivity_by_axis_W_per_m_K": {"a": 3.8, "b": 3.6, "c": 6.1}, "principal_conductivities_W_per_m_K": [3.6, 3.6, 6.1], "isotopically_pure_conductivity_W_per_m_K": 4.4, "conductivity_in_100_nm_grains_W_per_m_K": 3.7, "conductivity_by_axis_within_one_100_nm_grain_W_per_m_K": {"a": 3.1, "b": 2.9, "c": 5.2}, "frequency_below_which_heat_is_carried_in_100_nm_grains_cm-1": {"50%": 107, "90%": 478}, "percent_of_heat_by_the_lowest_three_branches_in_100_nm_grains": 56, "lattice_thermal_diffusivity_mm2_per_s": 1.3, "isochoric_heat_capacity_MJ_per_m3_K": 3.39, "heat_carriers": {"median_free_path_nm": 13, "median_speed_km_per_s": 4.0, "median_lifetime_ps": 3.0, "percent_of_heat_capacity_that_carries_half_the_heat": 0.64}, "frequency_below_which_heat_is_carried_cm-1": {"50%": 88, "90%": 397}, "percent_of_heat_by_frequency_cm-1": {"0 to 100": 57, "100 to 200": 19, "200 to 300": 9, "300 to 400": 4, "400 to 500": 2, "500 to 600": 2, "600 to 700": 1, "over 700": 4}, "percent_of_heat_by_branch": {"1": 22, "2": 26, "3": 17, "4": 2, "5": 2, "6": 2, "7 to 60": 30}, "modes_that_carry_the_most_heat": [{"branch": 3, "at": "q = (1/5, 0, 0)", "equivalent_wavevectors": 2, "frequency_cm-1": 56, "speed_km_per_s": 7.6, "lifetime_ps": 12, "percent_of_heat": 3.4}, {"branch": 2, "at": "q = (0, 0, 1/7)", "equivalent_wavevectors": 2, "frequency_cm-1": 42, "speed_km_per_s": 4.4, "lifetime_ps": 23, "percent_of_heat": 2.8}, {"branch": 3, "at": "q = (0, 1/5, 0)", "equivalent_wavevectors": 2, "frequency_cm-1": 57, "speed_km_per_s": 7.3, "lifetime_ps": 9.4, "percent_of_heat": 2.7}, {"branch": 1, "at": "q = (1/5, 0, 0)", "equivalent_wavevectors": 2, "frequency_cm-1": 30, "speed_km_per_s": 5.1, "lifetime_ps": 21, "percent_of_heat": 2.7}, {"branch": 2, "at": "q = (1/5, 1/5, 0)", "equivalent_wavevectors": 4, "frequency_cm-1": 46, "speed_km_per_s": 4.4, "lifetime_ps": 13, "percent_of_heat": 2.3}, {"branch": 1, "at": "q = (0, 1/5, 0)", "equivalent_wavevectors": 2, "frequency_cm-1": 33, "speed_km_per_s": 4.0, "lifetime_ps": 26, "percent_of_heat": 2.3}, {"branch": 1, "at": "q = (1/5, 1/5, 0)", "equivalent_wavevectors": 4, "frequency_cm-1": 41, "speed_km_per_s": 4.0, "lifetime_ps": 14, "percent_of_heat": 2.1}, {"branch": 2, "at": "q = (0, 1/5, 0)", "equivalent_wavevectors": 2, "frequency_cm-1": 41, "speed_km_per_s": 5.1, "lifetime_ps": 15, "percent_of_heat": 2.1}], "heat_capacity_weighted_anharmonic_linewidth_percent_of_frequency": 3.1, "cubic_forces_at_classical_thermal_displacements_percent_of_harmonic": 19, "four_phonon_percent_of_heat_carrying_phonons_scattering": 17, "tunnelling_percent_of_conductivity": 20}, "structure": {"cell": {"a": 9.657, "b": 8.72, "c": 5.303, "beta": 106.69}, "sites": [["Na", "4e", 0, 0.199, 0.25], ["V", "4e", 0, 0.5935, 0.25], ["Si", "8f", 0.2078, 0.091, 0.7581], ["O", "8f", 0.1165, 0.4189, 0.1479], ["O", "8f", 0.1372, 0.2573, 0.6904], ["O", "8f", 0.1475, 0.01, 0.9852]], "relaxed_in": "r²SCAN+U (U = 1 eV on V)", "starting_structure": "a measured one from the Crystallography Open Database"}, "ground_state": {"method": "r²SCAN+U", "program": "dft", "energy_above_hull_meV_per_atom": 0, "magnetic_order": "antiferromagnetic"}, "notes_on_the_results": {"notes": ["The direction of the lowest principal value lies along the normal to b and c.", "The conductivity would be 18% higher without four-phonon scattering, and unchanged in the relaxation-time approximation.", "Our own correction for the longest sound waves, which phono3py's mesh samples poorly, gives 13% of the conductivity.", "The grains' walls are taken to scatter every phonon. The conductivity in grains includes 0.87 W/(m K) of tunnelling, which was calculated again with the walls' scattering added to the modes' widths. The values by axis within one grain include tunnelling.", "Tunnelling isn't calculated again for the mean values without four-phonon scattering and with one isotope of each element, but is held at 0.87 W/(m K).", "By the fitted force constants, the lowest optical mode at Γ is 117 cm⁻¹, with 77% of its kinetic energy on Na and 11% on Si; and the lowest mode of the waves that double the cell, at the zone-boundary point q = (1, 0, 0), is 71 cm⁻¹, with 53% of its kinetic energy on O (39% on O3 and 11% on O1), 23% on Na and 15% on Si. A mode can be low because its atoms are heavy, so these shares needn't show which atom is held most loosely.", "A separate calculation of its harmonic spectrum, by frozen waves, found no imaginary mode at its own wavevectors."]}, "run_times": {"this_property": ["Drawing of randomly displaced supercells: 2 s on 4 vCPUs (AMD EPYC).", "r²SCAN+U single point, 74 runs (spin-polarised): from 26 s (60 atoms, 12 k-points) to 3.6 min (100 atoms, 9 k-points) on 16 vCPUs, summing to 99 min.", "PBEsol+U single point, 4 runs (20 atoms, spin-polarised): from 13 s (30 k-points, light settings) to 19 s (45 k-points) on 4 vCPUs (AMD EPYC), summing to 62 s.", "PBEsol+U single point (20 atoms, 175 k-points, spin-polarised): 18 s on 16 vCPUs (AMD EPYC).", "PBEsol+U search for the lowest filling of the orbitals, 2 runs (20 atoms, 12 k-points, spin-polarised, light settings): 8 to 41 s each on 4 vCPUs (AMD EPYC).", "PBEsol+U relaxation (20 atoms, 45 k-points, spin-polarised, 5 steps): 14 s on 16 vCPUs (AMD EPYC).", "PBEsol+U single point with band energies, 2 runs (20 atoms, 175 k-points, spin-polarised): 29 s (bands at 43 k-points) and 33 s (bands at 107 k-points) on 16 vCPUs (AMD EPYC).", "PBEsol+U DFPT permittivity and Born charges with their ground state (20 atoms, 75 k-points, 144-point k-mesh for the field's response in a reduced basis, spin-polarised): 3.3 min on 16 vCPUs (AMD EPYC).", "phono3py and FourPhonon, phonon Boltzmann transport with three-phonon scattering and randomly sampled four-phonon processes, after a fit of force constants to given forces (20 atoms, 350 three-phonon q-points): 6.0 min on 16 vCPUs (AMD EPYC).", "Together these used 29 vCPU-hours."]}}